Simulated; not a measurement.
{"formula": "Li2Mn3CrO8", "space_group": "C2/m", "property": "orbital make-up of the electronic states", "method": {"name": "r²SCAN+U (U = 1.7 eV on Mn and 1 eV on Cr), with Löwdin's projections of the states", "program": "our DFT code", "known_error": "In our tests on eleven compounds of Cr to Ni, VASP's U, which acts on other orbitals than our DFT code's, gave the d states 1 to 9 points more of the valence edge, in one made the lowest empty state another band's, and moved the d states' centre up by up to 0.4 eV and the anion's p down by up to 0.6 in the five where those were compared, while another choice of orbitals often changes a share by 10 to 60% of itself."}, "notes": ["Our DFT code projects the states on free atoms' orbitals, made orthogonal by Löwdin's method, and our own script averages over energy, so counts and shares are approximate.", "A shell's centre is the mean energy of the middle 80% of its filled states, over all its element's atoms, and its marks are the means around their 10% and 90% points. Its count includes its share of the bonds, so a formally empty shell has one too.", "What a shell has below the lowest energy that is counted, as in the 2s bands of N, O and F, is left out, so its count can be short.", "Energies are from the valence-band top, and states are counted down to −12 eV. A shell may have gaps between its marks, so its centre is a mean and needn't be a level. Weight in a distant band can pull a mark far out, and the centre too.", "The U lowers the filled states of the shell that it acts on and raises the empty ones, so these figures depend on its size.", "The shares of the highest filled and the lowest empty state are means over any states that are degenerate with them. Those within 0.3 eV can differ, since a flatter band nearby can outweigh that state.", "The rest of the states lies in shells that aren't named, such as most elements' outer s, or in no orbital, as between the atoms. Most metals' empty p shells aren't projected on, so their neighbours' counts and shares take in part of that weight.", "The remaining notes are on the crystal's structure and ground state.", "In our tests on oxides, the gap in r²SCAN with a U missed measured ones by 0.5 eV on average, and was about as often too wide as too narrow.", "r²SCAN+U can choose the wrong magnetic order, or give one to a crystal that really has none."], "caution": "The crystal's structure or ground state is in some doubt; see the notes after the results.", "values": {"filled_shells": {"Mn 3d": {"electrons_per_atom": 4.8, "centre_eV": -4.84, "lower_mark_eV": -7.0, "upper_mark_eV": -2.3}, "Cr 3d": {"electrons_per_atom": 4.1, "centre_eV": -2.81, "lower_mark_eV": -6.1, "upper_mark_eV": -1.0}, "O 2p": {"electrons_per_atom": 5.0, "centre_eV": -4.15, "lower_mark_eV": -6.3, "upper_mark_eV": -2.2}}, "shares_within_0.3_eV_of_the_valence_band_top_percent": {"O 2p": 57, "Mn 3d": 39, "Cr 3d": 1, "the rest": 3}, "shares_within_0.3_eV_of_the_conduction_band_bottom_percent": {"Mn 3d": 54, "O 2p": 35, "Cr 3d": 1, "the rest": 10}, "shares_of_the_highest_filled_state_percent": {"O 2p": 59, "Mn 3d": 37, "Cr 3d": 2, "the rest": 2}, "shares_of_the_lowest_empty_state_percent": {"Mn 3d": 55, "O 2p": 29, "the rest": 15}, "other_spins_edge_below_the_valence_band_top_eV": 0.79, "other_spins_edge_above_the_conduction_band_bottom_eV": 0.75, "top_and_bottom_have_opposite_spins": false}, "structure": {"cell": {"a": 10.078, "b": 5.715, "c": 5.781, "beta": 123.14}, "sites": [["Li", "4i", 0.3865, 0, 0.133], ["Mn", "2a", 0, 0, 0], ["Mn", "4f", 0.25, 0.25, 0.5], ["Cr", "2c", 0, 0, 0.5], ["O", "4i", 0.2367, 0, 0.71], ["O", "4i", 0.2592, 0, 0.2929], ["O", "8j", 0.024, 0.2283, 0.2667]], "relaxed_in": "r²SCAN+U (U = 1.7 eV on Mn and 1 eV on Cr)", "starting_structure": "a guess, made by putting other elements into another crystal's structure, and relaxing or resizing it with learned potentials"}, "ground_state": {"method": "r²SCAN+U", "program": "our DFT code", "energy_above_hull_meV_per_atom": 0, "magnetic_order": "ferrimagnetic"}, "notes_on_the_results": {"notes": ["The remaining notes are on the crystal's structure and ground state.", "In rougher runs, whose k-points may differ, another magnetic order lies only 3.6 meV per Mn or Cr atom above the one that is given, and has a gap in r²SCAN+U that is about 0.4 eV wider.", "The electrons with a U may settle in several states, and this is the lowest that a search found in this cell."]}, "run_times": {"this_property": ["Our DFT code, r²SCAN+U single point with density of states (14 atoms, 294 k-points, 2,028-point k-mesh for the density of states, spin-polarised): 1.8 min on 16 vCPUs (Intel Xeon)."]}}